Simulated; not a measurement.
{"material": "amorphous Hf₀.₇Al₀.₃O₁.₈₅ on Si", "family": "amorphous insulators on silicon, germanium and other cubic channels", "design": {"channel": "Si", "host": "Hf", "guest": "Al", "share": 0.3, "nitrogen": 0}, "what": "one cell of amorphous Hf₀.₇Al₀.₃O₁.₈₅", "formula": "Al12Hf28O74", "method": "Quenched from the melt with the learned potential PET-MAD, which also gave the vibrations, and relaxed with its cell in r²SCAN (our DFT code). The gap with vibrations is from one snapshot, so its difference from the gap at rest is noisy. A gap is at Γ. It passes over one filled level for every 20 anions, and up to as many empty ones that are spread over fewer than ten atoms. The optical permittivity is from r²SCAN in VASP.", "check_against_measurements": {"summary": "This method failed its check, against internal photoemission from one group on 12 channels and photoemission from seven groups on silicon. Between channels, a change in the insulator's conduction edge over the channel's valence edge was 0.68 eV off (root mean square), where 0.5 was allowed and predicting no change gives 0.70. A change of insulator was 0.69 eV off for electrons, against 0.64, and 0.87 for holes, against 0.92. Without silica, both were about twice as far off as predicting no change. Against internal photoemission, the conduction edges of insulators other than silica lay 0.5 eV too low on silicon, on average, and 0.5 eV too high on germanium. Barriers for holes were 0.7 eV too high on average, and Al₂O₃'s and HfO₂'s on silicon 0.9 to 2.3 eV too high. Nine of the alloy channels weren't compared, SiGe among them. The channel's gap, which the barrier for electrons subtracts, is unchecked, as are the density, the permittivity and the bonds.", "properties": {}}, "caveats": ["By our own rule, a cell is partly crystallised if its cations' strongest Bragg peak is over half a perfect crystal's. Glassy ones have 0.15 to 0.4 of it, and some lie between.", "The hybrid's gaps of these glasses can miss those of real films by about 2 eV either way. Silica's is 9.9 eV against a measured 8.9 (Afanas'ev and Stesmans, 2000)."], "quench_ps": 14.4, "partly_crystallised": false, "density_g_cm3": 7.674, "optical_permittivity_zz": 3.782, "gap_ev": {"r2scan": 4.682, "hse06": 5.761, "dielectric_dependent_pbe0": 6.656, "dielectric_dependent_pbe0_with_vibrations": 6.256}, "cations": {"Al": {"anions_around": 4.583, "median_bond_angstrom": 1.798}, "Hf": {"anions_around": 6.679, "median_bond_angstrom": 2.116}}, "largest_force_left_ev_angstrom": 0.05, "structure_from_learned_potential": {"lattice_angstrom": [[11.215, 0.0, 0.0], [0.0, 11.215, 0.0], [0.0, 0.0, 11.215]], "sites_fractional": [["Al", 0.5991, 0.8543, 0.4771], ["O", 0.2151, 0.6864, 0.0263], ["O", 0.7892, 0.0358, 0.027], ["O", 0.6972, 0.4483, 0.3526], ["O", 0.881, 0.5404, 0.9325], ["O", 0.1523, 0.8997, 0.159], ["Al", 0.5684, 0.0589, 0.3143], ["Al", 0.0585, 0.9465, 0.3018], ["O", 0.009, 0.6465, 0.7351], ["Hf", 0.597, 0.9915, 0.0151], ["O", 0.7888, 0.4524, 0.1294], ["O", 0.3304, 0.1311, 0.5506], ["Hf", 0.3214, 0.1364, 0.9485], ["Hf", 0.8313, 0.7172, 0.7014], ["O", 0.4135, 0.087, 0.3097], ["O", 0.4936, 0.1442, 0.9962], ["O", 0.635, 0.4783, 0.7896], ["Hf", 0.3646, 0.7302, 0.4671], ["O", 0.9615, 0.5968, 0.1377], ["O", 0.4703, 0.8513, 0.5689], ["Hf", 0.531, 0.7601, 0.1882], ["Al", 0.9673, 0.4567, 0.0471], ["O", 0.5478, 0.6937, 0.4302], ["O", 0.4091, 0.2525, 0.8084], ["Al", 0.7252, 0.4355, 0.6669], ["Hf", 0.548, 0.8767, 0.7319], ["O", 0.0791, 0.1778, 0.0136], ["O", 0.2502, 0.2876, 0.3132], ["O", 0.8966, 0.3216, 0.9737], ["O", 0.2926, 0.6516, 0.6219], ["O", 0.7754, 0.0469, 0.3729], ["O", 0.0019, 0.9884, 0.4452], ["O", 0.0309, 0.9744, 0.9191], ["O", 0.4748, 0.5834, 0.2034], ["Hf", 0.2675, 0.2598, 0.6931], ["Hf", 0.7119, 0.6203, 0.4157], ["O", 0.6924, 0.6559, 0.227], ["O", 0.954, 0.7769, 0.5528], ["O", 0.2539, 0.4717, 0.1562], ["Hf", 0.8159, 0.091, 0.1971], ["Hf", 0.5212, 0.606, 0.8746], ["O", 0.0947, 0.9471, 0.6685], ["Hf", 0.7478, 0.2201, 0.4427], ["O", 0.0583, 0.2834, 0.781], ["O", 0.6564, 0.5791, 0.9967], ["O", 0.5865, 0.3678, 0.029], ["Hf", 0.2233, 0.5017, 0.5552], ["Al", 0.1065, 0.0274, 0.0632], ["O", 0.8199, 0.7544, 0.8801], ["O", 0.2085, 0.8125, 0.8022], ["Al", 0.5257, 0.275, 0.9147], ["Hf", 0.3918, 0.2437, 0.4089], ["Hf", 0.135, 0.7631, 0.641], ["Hf", 0.8, 0.6779, 0.0527], ["O", 0.3362, 0.356, 0.5468], ["Hf", 0.8822, 0.4214, 0.2881], ["O", 0.4349, 0.741, 0.7947], ["O", 0.6681, 0.2512, 0.8478], ["Hf", 0.9704, 0.2833, 0.6107], ["Hf", 0.3404, 0.8123, 0.9339], ["Al", 0.1541, 0.9648, 0.8168], ["O", 0.0271, 0.7866, 0.3026], ["Hf", 0.0706, 0.7376, 0.1256], ["O", 0.855, 0.8989, 0.71], ["O", 0.0513, 0.44, 0.5932], ["O", 0.6347, 0.0775, 0.176], ["O", 0.8771, 0.1199, 0.8162], ["O", 0.5752, 0.9042, 0.332], ["O", 0.362, 0.7955, 0.2933], ["O", 0.8649, 0.3994, 0.7364], ["O", 0.8478, 0.1325, 0.5805], ["O", 0.1203, 0.6386, 0.4881], ["O", 0.4578, 0.9472, 0.8775], ["O", 0.3818, 0.517, 0.9177], ["O", 0.4498, 0.9194, 0.1107], ["O", 0.1054, 0.4741, 0.9597], ["Hf", 0.725, 0.1302, 0.7263], ["O", 0.4716, 0.3731, 0.2843], ["O", 0.2365, 0.8528, 0.5162], ["Hf", 0.854, 0.9451, 0.5313], ["Hf", 0.1793, 0.0306, 0.5278], ["O", 0.6727, 0.9883, 0.8373], ["O", 0.4676, 0.7158, 0.0187], ["O", 0.2399, 0.9683, 0.9632], ["O", 0.9889, 0.0402, 0.1921], ["O", 0.6695, 0.8272, 0.0729], ["O", 0.6922, 0.2929, 0.606], ["O", 0.0197, 0.3727, 0.1807], ["O", 0.2298, 0.1052, 0.7888], ["O", 0.7994, 0.2529, 0.2613], ["O", 0.5767, 0.1862, 0.4116], ["O", 0.194, 0.0143, 0.3502], ["Al", 0.9938, 0.6922, 0.4232], ["Hf", 0.7433, 0.4143, 0.9326], ["O", 0.2473, 0.1087, 0.1294], ["O", 0.657, 0.9853, 0.6001], ["O", 0.7557, 0.5698, 0.5888], ["O", 0.897, 0.3304, 0.4483], ["Hf", 0.1848, 0.289, 0.1479], ["O", 0.2187, 0.4386, 0.7321], ["Hf", 0.0397, 0.4749, 0.7859], ["Al", 0.2531, 0.5246, 0.0056], ["Hf", 0.8603, 0.9314, 0.8987], ["Al", 0.9791, 0.212, 0.8985], ["O", 0.8917, 0.585, 0.3748], ["O", 0.7492, 0.7997, 0.4798], ["O", 0.6518, 0.7371, 0.7311], ["O", 0.2878, 0.3, 0.005], ["Al", 0.3622, 0.4896, 0.2683], ["O", 0.1163, 0.1968, 0.5747], ["O", 0.325, 0.5572, 0.4042], ["Hf", 0.6072, 0.4635, 0.1866], ["Hf", 0.3178, 0.9636, 0.2283], ["O", 0.9299, 0.8159, 0.0583]]}, "structure_after_r2scan": {"lattice_angstrom": [[11.322, 0.069, 0.144], [0.069, 11.177, -0.091], [0.144, -0.091, 11.127]], "sites_fractional": [["Al", 0.5998, 0.8605, 0.4822], ["O", 0.2146, 0.6826, 0.0195], ["O", 0.7897, 0.0353, 0.0284], ["O", 0.6964, 0.4492, 0.3549], ["O", 0.8849, 0.5361, 0.9291], ["O", 0.1545, 0.8983, 0.1577], ["Al", 0.5623, 0.0586, 0.3146], ["Al", 0.0605, 0.9468, 0.3021], ["O", 0.0063, 0.6465, 0.7332], ["Hf", 0.5995, 0.9951, 0.0204], ["O", 0.792, 0.4517, 0.1304], ["O", 0.3303, 0.1316, 0.5488], ["Hf", 0.33, 0.1262, 0.9439], ["Hf", 0.8292, 0.7166, 0.7004], ["O", 0.4105, 0.0877, 0.3095], ["O", 0.4977, 0.1469, 0.9969], ["O", 0.6377, 0.4794, 0.7921], ["Hf", 0.3672, 0.7296, 0.4683], ["O", 0.961, 0.6006, 0.1323], ["O", 0.4695, 0.8521, 0.5739], ["Hf", 0.5324, 0.7615, 0.1893], ["Al", 0.9662, 0.4545, 0.0486], ["O", 0.5477, 0.6938, 0.432], ["O", 0.4141, 0.2464, 0.8042], ["Al", 0.7253, 0.435, 0.6661], ["Hf", 0.5457, 0.8781, 0.7363], ["O", 0.0813, 0.181, 0.0158], ["O", 0.2535, 0.2924, 0.3091], ["O", 0.8967, 0.319, 0.9751], ["O", 0.2854, 0.6513, 0.6204], ["O", 0.7797, 0.0429, 0.3754], ["O", 0.0035, 0.9881, 0.4477], ["O", 0.0297, 0.982, 0.9198], ["O", 0.4757, 0.5856, 0.2013], ["Hf", 0.272, 0.2587, 0.6931], ["Hf", 0.7111, 0.6223, 0.4173], ["O", 0.6915, 0.6569, 0.2286], ["O", 0.9519, 0.7763, 0.55], ["O", 0.257, 0.473, 0.1519], ["Hf", 0.8169, 0.0869, 0.2001], ["Hf", 0.5268, 0.6104, 0.8759], ["O", 0.0912, 0.9484, 0.6693], ["Hf", 0.745, 0.2178, 0.446], ["O", 0.0538, 0.2815, 0.7809], ["O", 0.6604, 0.5807, 0.9989], ["O", 0.587, 0.3707, 0.0311], ["Hf", 0.2204, 0.5, 0.5542], ["Al", 0.108, 0.0301, 0.0641], ["O", 0.824, 0.753, 0.8792], ["O", 0.2036, 0.8115, 0.799], ["Al", 0.5217, 0.2802, 0.9172], ["Hf", 0.3927, 0.2487, 0.4043], ["Hf", 0.1298, 0.7624, 0.6382], ["Hf", 0.8015, 0.6793, 0.052], ["O", 0.3379, 0.3571, 0.5466], ["Hf", 0.8801, 0.4172, 0.2914], ["O", 0.4327, 0.7392, 0.792], ["O", 0.6663, 0.2532, 0.85], ["Hf", 0.971, 0.2811, 0.6101], ["Hf", 0.3334, 0.8069, 0.929], ["Al", 0.1529, 0.9657, 0.8152], ["O", 0.0263, 0.7867, 0.3003], ["Hf", 0.0684, 0.7388, 0.1207], ["O", 0.8508, 0.8993, 0.7097], ["O", 0.0491, 0.438, 0.5943], ["O", 0.6365, 0.0802, 0.1799], ["O", 0.8744, 0.1189, 0.8192], ["O", 0.5776, 0.9054, 0.3354], ["O", 0.366, 0.7984, 0.2948], ["O", 0.8608, 0.3955, 0.7358], ["O", 0.8456, 0.1318, 0.5833], ["O", 0.1165, 0.6345, 0.4846], ["O", 0.4491, 0.9515, 0.8787], ["O", 0.3884, 0.5171, 0.9147], ["O", 0.4569, 0.926, 0.1167], ["O", 0.1069, 0.4686, 0.9603], ["Hf", 0.7243, 0.1289, 0.7316], ["O", 0.4734, 0.3759, 0.2831], ["O", 0.2362, 0.8512, 0.5146], ["Hf", 0.8544, 0.9444, 0.5302], ["Hf", 0.1812, 0.0307, 0.5292], ["O", 0.6703, 0.9877, 0.8405], ["O", 0.4667, 0.7225, 0.018], ["O", 0.2367, 0.966, 0.9608], ["O", 0.9908, 0.0402, 0.1932], ["O", 0.6717, 0.8274, 0.0737], ["O", 0.6875, 0.2933, 0.607], ["O", 0.0208, 0.3753, 0.1825], ["O", 0.2324, 0.1027, 0.7859], ["O", 0.7992, 0.2499, 0.2624], ["O", 0.5756, 0.186, 0.4111], ["O", 0.1928, 0.0163, 0.3505], ["Al", 0.9933, 0.6894, 0.4193], ["Hf", 0.7455, 0.4115, 0.9326], ["O", 0.2492, 0.1083, 0.1268], ["O", 0.6535, 0.9843, 0.601], ["O", 0.7556, 0.5701, 0.5902], ["O", 0.8927, 0.3278, 0.4507], ["Hf", 0.1877, 0.2918, 0.1431], ["O", 0.2147, 0.4378, 0.7315], ["Hf", 0.0335, 0.4741, 0.7882], ["Al", 0.2548, 0.5196, 0.9987], ["Hf", 0.8625, 0.9317, 0.8981], ["Al", 0.9805, 0.2068, 0.9001], ["O", 0.8902, 0.5851, 0.3721], ["O", 0.7473, 0.7992, 0.4829], ["O", 0.6501, 0.7368, 0.7424], ["O", 0.296, 0.2959, 0.0005], ["Al", 0.3633, 0.491, 0.2636], ["O", 0.1188, 0.1979, 0.5736], ["O", 0.3254, 0.558, 0.4027], ["Hf", 0.6101, 0.4668, 0.188], ["Hf", 0.3169, 0.964, 0.2274], ["O", 0.9306, 0.8191, 0.0558]]}, "run_times": ["r²SCAN and HSE06 on the channel's crystal in our DFT code (8 atoms): 26 s on 16 vCPUs (Intel Xeon).", "melt, quench and vibrations of the glass with PET-MAD, 6 runs (114 atoms): 2,317 to 2,909 s each on 4 vCPUs (AMD EPYC).", "r²SCAN relaxation of the glass in our DFT code, 6 runs (114 atoms): 196 to 564 s each on 16 vCPUs (AMD EPYC, Intel Xeon).", "levels of the glass in our DFT code, once with HSE06 and twice with dielectric-dependent PBE0, 6 runs (114 atoms): 466 to 752 s each on 16 vCPUs (AMD EPYC).", "melt and quench of the insulator on the channel with PET-MAD, 10 runs (218 atoms): 1,031 to 1,303 s each on 16 vCPUs (AMD EPYC).", "r²SCAN relaxation of the stack in our DFT code, 10 runs (218 atoms): 141 to 292 s each on 16 vCPUs (AMD EPYC, Intel Xeon)."]}